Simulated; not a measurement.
{"formula": "Cu2CdCl4", "space_group": "P-42m", "property": "electric field gradients and quadrupole couplings", "method": {"name": "r²SCAN", "program": "dft", "known_error": "In our tests on 74 crystals, 83 quadrupole couplings of various elements lay typically 10% from the measured ones, and within 25% four times in five, though small ones can be far off."}, "notes": ["The gradients are for atoms at rest. Vzz is the tensor's principal value of largest size. A coupling is the size of eQVzz/h, for the isotope's tabulated quadrupole moment Q (Stone, IAEA, INDC(NDS)-0833, 2021).", "The remaining notes are on the crystal's structure and ground state.", "r²SCAN binds monovalent Cu in halides too weakly against divalent Cu and the metal, by 0.3 to 0.5 eV for each Cu atom in our tests against measurement. So it makes the real CuCl, CuBr and CuI unstable, and halides with less Cu too stable.", "r²SCAN puts Cu's and Ag's filled d levels too high, so such a compound's gap is typically 1 to 2 eV too narrow, and can close."], "caution": "Some of these results are doubtful; see the notes after them.", "structure": {"cell": {"a": 5.374, "c": 5.671}, "sites": [["Cu", "2e", 0.5, 0, 0], ["Cd", "1b", 0.5, 0.5, 0.5], ["Cl", "4n", 0.2383, 0.2383, 0.2346]], "relaxed_in": "r²SCAN", "starting_structure": "a calculated one, made by putting other elements into a structure from the Materials Project or the Crystallography Open Database and relaxing it with the learned potential PET-OMat"}, "values": {"sites": {"Cu": {"Vzz_1e21_V_per_m2": 0.35, "asymmetry": 0.8, "Vzz_axis": "at right angles to c", "isotope": "63Cu", "quadrupole_coupling_size_MHz": 1.88, "highest_NQR_line_MHz": 1.04}, "Cd": {"Vzz_1e21_V_per_m2": -2.29, "asymmetry": 0.0}, "Cl": {"Vzz_1e21_V_per_m2": -8.69, "asymmetry": 0.5, "isotope": "35Cl", "quadrupole_coupling_size_MHz": 17.2, "highest_NQR_line_MHz": 8.93}}}, "ground_state": {"method": "r²SCAN", "program": "dft", "energy_above_hull_meV_per_atom": 68, "magnetic_order": "none"}, "notes_on_the_results": {"notes": ["By Löwdin's projections, Cu's d orbitals hold 9.90 electrons, and dxy + dx²−y² − (dxz + dyz)/2 − dz² is +0.01, with z along the axis of Vzz. These counts move charge from anions to cations, so they compare only between sites with like neighbours, and to about 0.03 electron. A positive imbalance makes Vzz more positive, but uneven p orbitals, which aren't counted, often outweigh it.", "Where the asymmetry is near 1, Vzz's sign and axis say little."]}, "run_times": {"this_property": ["r²SCAN single point with electric field gradients (7 atoms, 250 k-points): 11 s on 4 vCPUs (Intel Xeon).", "r²SCAN single point (7 atoms, 250 k-points): 21 s on 4 vCPUs (Intel Xeon).", "Together these used 2.1 vCPU-minutes."]}}